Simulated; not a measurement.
{"formula": "CdIn6Br8", "space_group": "R-3", "property": "relaxed structure and formation energy", "method": {"name": "r²SCAN+rVV10", "program": "dft"}, "notes": ["A learned potential took the relaxation's first steps, and DFT finished it. No distortion of lower symmetry was looked for, except any that an order of spins or orbitals brings, so the crystal may be unstable against one.", "The hull is built from a list of measured and predicted phases of these elements, in the same method. Most of those were relaxed by a learned potential and then loosely by DFT, which in a few left the potential's cell as it was.", "A label such as Br1 counts that element's sites, in the structure's order.", "The formation energy is relative to hcp Cd, fcc In and solid Br₂.", "Our list of phases has no other structure of this formula, so none was compared.", "The gap of a halide in r²SCAN+rVV10 is typically 25 to 35% too narrow, by our tests."], "caution": "Some of these results are doubtful; see the notes after them.", "structure": {"cell": {"a": 9.751, "c": 18.349}, "sites": [["Cd", "3a", 0, 0, 0], ["In", "18f", 0.0145, 0.397, 0.9208], ["Br", "6c", 0, 0, 0.3006], ["Br", "18f", -0.0148, 0.2264, 0.0851]], "relaxed_in": "r²SCAN+rVV10", "before_relaxation": {"source": "a calculated one from the Alexandria database", "space_group": "R-3", "cell": {"a": 9.983, "c": 18.951}, "sites": [["Cd", "3a", 0, 0, 0], ["In", "18f", 0.0297, 0.3959, 0.9266], ["Br", "6c", 0, 0, 0.3251], ["Br", "18f", 0.0005, 0.2342, 0.0839]]}}, "values": {"formation_energy_eV_per_atom": -0.758, "energy_above_hull_meV_per_atom": 45, "cohesive_energy_eV_per_atom": 2.7, "band_gap_eV": 2.38, "gap_is_direct": false, "least_direct_gap_eV": 2.53, "density_g_per_cm3": 4.75, "volume_Å3_per_atom": 33.58, "magnetic_order": "none", "dimensions_of_bonding": 3, "is_polar": false, "nearest_neighbours_Å": {"Cd–Br": 2.77, "In–Br": 3.02}, "neighbours": {"Cd": "6 Br at 2.77 Å [CdBr₆ octahedron]", "In": "5 Br at 3.02 to 3.51 Å and 1 In at 3.62 Å [2 more Br at 3.67 to 3.74 Å]", "Br1": "3 In at 3.02 Å", "Br2": "1 Cd at 2.77 Å and 4 In at 3.12 to 3.51 Å"}, "lowest_mixture_of_other_formulas": [{"formula": "InBr", "space_group": "Cmcm", "share_of_atoms": 0.667, "formation_energy_eV_per_atom": -0.741, "structure_is_from": "the Materials Project"}, {"formula": "CdInBr3", "space_group": "Pnma", "share_of_atoms": 0.333, "formation_energy_eV_per_atom": -0.927, "structure_is_from": "the Materials Project"}], "energy_above_that_mixture_meV_per_atom": 45}, "notes_on_the_results": {"notes": ["The crystal's relaxation moved far from the starting structure.", "Through its 6 Br, Cd shares faces with 6 In, and corners with 6 In. Through its 5 Br, In shares a face with 1 Cd, edges with 3 In, and corners with 1 Cd and 8 In (In–Br–In 84 to 166°).", "No moments survive from a start with parallel spins.", "The band gap is indirect, from a point near k = (0.33, 0.15, 0.87) to the zone-boundary point k = (0, 0, 1.5). The least direct gap lies at a point near k = (0.41, 0.09, 0.51). Here k is in the reciprocal axes of the conventional cell."], "on_the_method": {"known_error": "On compounds with a large volume per atom in our tests, it missed measured formation enthalpies by 0.06 eV per atom and volumes by 1.7% on average. Its competing phases and elements may have used any of our builds. Put on one zero, their energies agreed within 0.13 meV per atom in nine of ten, but about one magnetic run in fifty ended in another state."}}, "run_times": {"relaxation_and_ground_state": ["The learned potential PET-MAD, first guess at the structure, which DFT may not use (15 atoms): 16 s on 4 vCPUs (AMD EPYC).", "r²SCAN+rVV10 single point (15 atoms, 3×3×3 k-mesh, spin-polarised): 28 s on 4 vCPUs (Intel Xeon).", "r²SCAN+rVV10 relaxation, 2 runs (15 atoms): 8 s (80 k-points, 2 steps) and 24 s (3×3×3 k-mesh, 8 steps) on 16 vCPUs (Intel Xeon).", "r²SCAN+rVV10 single point with band energies, 3 runs (15 atoms, 3×3×3 k-mesh): from 7 s (bands at 62 k-points) to 25 s (bands at 44 k-points) on 16 vCPUs, summing to 46 s.", "Together these used 24 vCPU-minutes."]}}